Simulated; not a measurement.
{"formula": "Y5Ir2Te2", "space_group": "Cmce", "property": "relaxed structure and formation energy", "method": {"name": "r²SCAN+rVV10", "program": "dft", "known_error": "On compounds with a large volume per atom in our tests, it missed measured formation enthalpies by 0.06 eV per atom and volumes by 1.7% on average. Its competing phases and elements may have used any of our builds. Put on one zero, their energies agreed within 0.13 meV per atom in nine of ten, but about one magnetic run in fifty ended in another state."}, "notes": ["A learned potential took the relaxation's first steps, and DFT finished it. No distortion of lower symmetry was looked for, except any that an order of spins or orbitals brings, so the crystal may be unstable against one.", "The values with spin–orbit coupling rest on a further run, with no atom moved and the spins started along c. All the others leave it out.", "The hull is built from a list of measured and predicted phases of these elements, in the same method. Most of those were relaxed by a learned potential and then loosely by DFT, which in a few left the potential's cell as it was.", "In our tests the cohesive energies of 22 transition metals missed by 0.4 eV per atom on average, and a compound carries its elements' errors in proportion.", "The states at the Fermi level are averaged over about 0.1 eV.", "A label such as Y1 counts that element's sites, in the structure's order.", "The formation energy is relative to hcp Y (ferromagnetic in r²SCAN+rVV10, unlike the real metal; the moments lower that metal by about 40 meV per Y atom), fcc Ir and trigonal Te.", "Our list of phases has no other structure of this formula, so none was compared."], "caution": "Some of these results are doubtful; see the notes after them.", "structure": {"cell": {"a": 15.602, "b": 7.735, "c": 7.708}, "sites": [["Y", "4a", 0, 0, 0], ["Y", "16g", 0.1175, 0.1603, 0.3412], ["Ir", "8f", 0, 0.139, 0.6379], ["Te", "8d", 0.2092, 0, 0]], "relaxed_in": "r²SCAN+rVV10", "before_relaxation": {"source": "a calculated one from the Alexandria database", "space_group": "Cmce", "cell": {"a": 15.663, "b": 7.814, "c": 7.775}, "sites": [["Y", "4a", 0, 0, 0], ["Y", "16g", 0.117, 0.1603, 0.3412], ["Ir", "8f", 0, 0.1388, 0.6373], ["Te", "8d", 0.2097, 0, 0]]}}, "values": {"formation_energy_eV_per_atom": -1.178, "energy_above_hull_meV_per_atom": 12, "cohesive_energy_eV_per_atom": 5.84, "band_gap_eV": 0.0, "states_at_fermi_level_per_eV_per_atom": 0.46, "unenhanced_sommerfeld_coefficient_mJ_per_K2_per_mol_of_atoms": 1.08, "density_g_per_cm3": 7.74, "volume_Å3_per_atom": 25.84, "magnetic_order": "ferromagnetic", "kind_of_order_is_decided_in_this_method": false, "net_moment_μB_per_formula_unit": 0.99, "formation_energy_with_spin_orbit_eV_per_atom": -1.172, "band_gap_with_spin_orbit_eV": 0.0, "states_at_fermi_level_with_spin_orbit_per_eV_per_atom": 0.64, "dimensions_of_bonding": 3, "is_polar": false, "nearest_neighbours_Å": {"Y–Ir": 2.87, "Y–Te": 3.22}, "neighbours": {"Y1": "4 Ir at 2.99 Å, 2 Te at 3.26 Å and 8 Y (4 at 3.43 and 4 at 3.44 Å)", "Y2": "3 Ir (1 at 2.87, 1 at 2.94 and 1 at 2.96 Å), 3 Te (1 at 3.22, 1 at 3.23 and 1 at 3.24 Å) and 4 Y at 3.43 to 3.67 Å", "Ir": "8 Y at 2.87 to 2.99 Å and 1 Ir at 3.02 Å", "Te": "7 Y at 3.22 to 3.26 Å"}, "lowest_mixture_of_other_formulas": [{"formula": "Y6IrTe5", "space_group": "C2/m", "share_of_atoms": 0.533, "formation_energy_eV_per_atom": -1.528, "structure_is_by_analogy": true}, {"formula": "Y5Ir3", "space_group": "P4/ncc", "share_of_atoms": 0.415, "formation_energy_eV_per_atom": -0.801, "structure_is_from": "the Materials Project"}, {"formula": "Y4Ir3", "space_group": "R-3m", "share_of_atoms": 0.052, "formation_energy_eV_per_atom": -0.828, "structure_is_from": "Alexandria"}], "energy_above_that_mixture_meV_per_atom": 12}, "notes_on_the_results": {"notes": ["Through its 2 Te, Y1 shares corners with 12 Y (Y–Te–Y 64 to 147°). Through its 3 Te, Y2 shares edges with 2 Y, and corners with 14 Y (Y–Te–Y 64 to 147°). That count leaves out Ir.", "The relaxed crystal is itself among the listed phases, one from Alexandria.", "The magnetic order is undecided, since a rougher run with opposed spins, which are slight within the atomic spheres, ended near or below parallel spins and wasn't followed up. DFT often gives a metal weak moments that the real one lacks, so this one's may not be real.", "Spin–orbit coupling's change in the states at the Fermi level is so large that it may come from a sharp peak in the density of states, and is then unreliable."]}, "run_times": {"relaxation_and_ground_state": ["The learned potential PET-MAD, first guess at the structure, which DFT may not use (18 atoms): 13 s on 4 vCPUs (AMD EPYC).", "r²SCAN+rVV10 single point (18 atoms, 3×3×3 k-mesh, spin-polarised): 29 s on 4 vCPUs (AMD EPYC).", "r²SCAN+rVV10 single point, 11 runs (18 atoms): from 9 s (90 k-points, light settings) to 51 s (90 k-points, spin-polarised, light settings) on 16 vCPUs (AMD EPYC), summing to 4.3 min.", "r²SCAN+rVV10 relaxation, 2 runs (18 atoms, 90 k-points): 20 s (5 steps) and 41 s (spin-polarised, 6 steps) on 16 vCPUs (AMD EPYC).", "r²SCAN+rVV10 single point with band energies (18 atoms, 200 k-points, bands at 95 k-points, spin-polarised): 56 s on 16 vCPUs (AMD EPYC).", "r²SCAN+rVV10 single point with density of states (18 atoms, 48 k-points, 384-point k-mesh for the density of states, spin-polarised): 32 s on 16 vCPUs (AMD EPYC).", "r²SCAN+rVV10+SOC single point with density of states (18 atoms, 48 k-points, 384-point k-mesh for the density of states): 2.0 min on 16 vCPUs (AMD EPYC).", "Together these used 2.4 vCPU-hours."]}}